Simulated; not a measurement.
{"formula": "SrMgSn2Se4", "space_group": "P2/m", "property": "band gap under pressure", "method": {"name": "r²SCAN+rVV10, from cells of slightly less and more volume with the shape and atoms relaxed, at 0 K", "program": "dft", "known_error": "In our tests of r²SCAN on nine mostly stiff crystals without moments, the gap's dE/d ln V was on average 1.0 eV from the measured one and its dE/dP 7 meV per GPa, though a soft crystal's error per GPa can be many times that."}, "notes": ["The slopes leave out spin–orbit coupling, which can change them."], "caution": "The crystal's structure or ground state is in some doubt; see the notes after the results.", "structure": {"cell": {"a": 7.307, "b": 4.207, "c": 7.332, "beta": 109.23}, "sites": [["Sr", "1a", 0, 0, 0], ["Mg", "1e", 0.5, 0.5, 0], ["Sn", "1f", 0, 0.5, 0.5], ["Sn", "1g", 0.5, 0, 0.5], ["Se", "2m", 0.2714, 0, 0.7658], ["Se", "2n", 0.2652, 0.5, 0.2439]], "relaxed_in": "r²SCAN+rVV10", "starting_structure": "a calculated one from the Alexandria database"}, "values": {"gap_slope_with_pressure_meV_per_GPa": null, "gap_slope_with_log_volume_eV": null, "least_direct_gap_slope_with_log_volume_eV": 1.95, "hydrostatic_bulk_modulus_GPa": 54.5}, "ground_state": {"method": "r²SCAN+rVV10", "program": "dft", "energy_above_hull_meV_per_atom": 119, "band_gap_eV": 0.57, "band_gap_with_spin_orbit_eV": 0.54, "magnetic_order": "none"}, "notes_on_the_results": {"notes": ["With 2% less and more volume (steps of 0.02 in ln V), and the shape and atoms relaxed, the pressure changes by +1.14 and −1.05 GPa, which is a bulk modulus of 54.5 GPa. Each 1% of volume changes a by 0.32%, b by 0.36% and c by 0.33%, and the angles too.", "The r²SCAN+rVV10 gap changes by −73 meV when squeezed and by +60 meV when stretched. Those make no single slope, as the bottom of the conduction bands moves to another k-point when stretched. The squeezed side alone gives a dE/d ln V of 3.67 eV and the stretched side 2.99, and neither counts as a result.", "The least direct gap changes by −40 meV when squeezed and by +38 meV when stretched, so its dE/d ln V is 1.95 eV and its dE/dP is −35.7 meV per GPa.", "The remaining notes are on the crystal's structure and ground state.", "At its size, the gap in r²SCAN+rVV10 is typically 20 to 40% too narrow, by our tests, and can be under half the real one."]}, "run_times": {"this_property": ["r²SCAN+rVV10 relaxation in a fixed cell, 7 runs (8 atoms, 200 k-points): from 6 s (1 step) to 14 s (3 steps) on 16 vCPUs, summing to 75 s.", "r²SCAN+rVV10 single point with band energies, 3 runs (8 atoms, 120 k-points, bands at 55 k-points): 7 to 10 s each on 16 vCPUs, summing to 26 s.", "Together these used 27 vCPU-minutes."]}}